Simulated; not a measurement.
{"material": "amorphous InGaZnO₄", "defect": "Pd in place of In", "method": "These results are calculated by density functional theory, in the hybrid HSE06 unless a key names another functional. The film is modelled by 6 periodic cells, with no surface, which were chosen from 8 for a low energy and a wide gap. First the learned potential PET-MAD-S 1.6 quenched them from the melt at about 60 K/ps, with springs to keep hot anions from pairing. r²SCAN then aged each by keeping whichever of over 100 local disturbances lowered it, and r²SCAN+rVV10 relaxed it to zero stress. Plain r²SCAN then relaxed its atoms once more. Each site is a random In atom of a cell. The film only relaxes about the defect, and isn't melted or annealed with it, so an impurity that was there during growth may be bonded otherwise. Our plane-wave PAW DFT code relaxed each charge at fixed volume and spin, first in r²SCAN (500 eV) from distorted starts and from the neighbouring charges' structures, and then in HSE06 (450 eV) from the best of those, at the k-point (¼, ¼, ¼), with Γ too for the band edges. Spin–orbit coupling and zero-point motion are left out. Charged cells have Kumagai and Oba's correction, and vertical levels that of Gake et al., both in our own code, with the film's dielectric constants from perturbation theory in r²SCAN, at Γ in one to three of its cells.", "known_error": "In our tests, mostly on vacancies, H and main-group guests in oxides and nitrides, a site's thermodynamic level in HSE06 moved by 0.05 eV in VASP at the same structures (root mean square), by 0.2 in a cell four times as large, and by 0.2 with 60% more starts, which moved a mean of six sites by 0.1. Most hardly moved, and a few by 1 eV or more. Those starts moved HSE06's vertical levels by 0.4 eV, and formation energies in both HSE06 and r²SCAN by 0.2, apart from two sites in Si₃N₄. Where we compared them, HSE06's gaps of such cells lay from about 1.5 eV under measured ones (SiO₂ and AlN) to about 1 over (Nb₂O₅), so whether a level near an edge is in a real film's gap isn't settled.", "check_against_measurements": "In HSE06, eleven vertical levels in amorphous oxides were 0.9 eV from measured absorption, photoemission and detrapping energies (root mean square), which misses our bar of 0.6, though an absorption also has the attraction that these leave out. The error in a change was 1.2 eV, against 2.1 for predicting none. HSE06's thermodynamic levels in two silicate glasses failed against redox potentials in melts: under 80% of pairs were in order, and changes were worse than predicting none. A melt compensates each charge and these cells don't, and the errors follow the defect's charge, by about 1 eV for each unit.", "definitions": "A level is the Fermi level at which two relaxed charges are equal in energy, whatever barrier lies between them. A vertical level keeps the atoms of its first charge, and has no attraction between electron and hole. Each method's edges are its own highest filled and lowest empty levels of the same cell with nothing added. They can be tail states, and they and the film's own traps can lie on the miscoordinated atoms that a fast quench leaves. U is the level at which a charge gains an electron less that at which it loses one. It is given only at sites where every carrier is on or beside the defect, and the spin on the Pd changes in both steps with no bond between anions made or broken, so its mean needn't be the difference of the mean levels. A carrier counts as spread if under about half of it lies in a sphere of 15 atoms' volume. So small a cell can't hold a shallow, hydrogen-like state. A state with no unpaired electron is spin-restricted. Each method has its own state of each charge, which is the lowest that it found, except that one with a spread carrier has to be 0.7 eV lower to count, and one with a carrier trapped elsewhere 0.5 eV. Charges that weren't tried can be lower, as the film itself can trap further carriers. A bond is any contact within 0.45 Å of the covalent radii's sum that no third atom bridges at over 80°. Formation energies have the Fermi level at the method's own valence edge, and exchange atoms with fcc Pd and tetragonal In. They leave out what the glass itself gained, where undoing the defect shows a gain. If the Pd held all the change, its formal valence would be the charge plus 3. An atom's spin or share is that in its Voronoi cell.", "charges_tried": ["+1", "0", "−1", "−2", "−3"], "site": "5 of 6", "place_angstrom": [6.56, 4.03, 5.97], "bonds_of_the_In_that_was_there_in_r2scan": "O at 2.05, O at 2.13, O at 2.13, O at 2.19, O at 2.27 Å", "the_host_cells_atoms_by_number_of_bonds_in_r2scan": {"Ga": {"4": 8, "5": 6, "6": 1}, "In": {"5": 9, "6": 6}, "O": {"3": 26, "4": 33, "5": 1}, "Zn": {"4": 9, "5": 6}}, "structure_before_relaxing_made_from_the_r2scan_host": {"lattice_angstrom": [[10.6, -0.059, 0.395], [-0.066, 11.175, 0.141], [0.393, 0.138, 10.858]], "positions_angstrom": {"Ga1": [1.38, 1.58, 4.5], "Ga2": [7.53, 7.0, 7.79], "Ga3": [9.62, 3.79, 11.62], "Ga4": [6.83, 8.03, 1.94], "Ga5": [9.24, 5.79, 5.77], "Ga6": [1.79, 3.6, 10.09], "Ga7": [7.7, 9.01, 9.91], "Ga8": [8.9, 9.95, 2.84], "Ga9": [10.63, 9.94, 10.48], "Ga10": [6.16, 10.02, 4.34], "Ga11": [10.18, 0.3, 7.82], "Ga12": [4.55, 5.73, 8.02], "Ga13": [0.6, 0.94, 1.08], "Ga14": [3.79, 7.86, 2.95], "Ga15": [2.96, 10.73, 3.1], "In16": [4.74, 8.88, 8.29], "In17": [4.04, 1.18, 6.01], "In18": [5.61, 6.95, 5.17], "In19": [6.97, 5.19, 2.85], "In20": [2.23, 6.42, 6.03], "In21": [8.05, 1.34, 9.71], "In22": [4.73, 2.64, 8.94], "In23": [10.04, 5.07, 8.82], "In24": [2.7, 0.05, 8.93], "In25": [8.59, 1.82, 3.44], "In26": [10.65, 8.45, 7.77], "In27": [0.81, 7.82, 3.64], "In28": [9.82, 7.12, 0.9], "In29": [0.23, 4.5, 3.02], "O30": [0.6, 2.84, 11.37], "O31": [8.21, 6.08, 9.19], "O32": [2.21, 4.14, 2.46], "O33": [0.51, 6.43, 2.05], "O34": [2.48, 11.25, 4.87], "O35": [0.88, 3.6, 8.49], "O36": [1.32, 8.24, 10.39], "O37": [10.33, 5.34, 10.89], "O38": [8.12, 6.76, 2.06], "O39": [5.58, 7.15, 3.04], "O40": [2.74, 2.77, 5.14], "O41": [0.54, 1.57, 6.31], "O42": [2.83, 6.67, 3.99], "O43": [5.39, 4.55, 9.18], "O44": [3.86, 10.44, 7.25], "O45": [8.47, 1.33, 7.61], "O46": [1.84, 1.09, 2.49], "O47": [6.68, 8.7, 5.5], "O48": [3.15, 2.37, 10.46], "O49": [8.86, 3.96, 2.55], "O50": [7.97, 11.05, 4.67], "O51": [1.2, -0.35, -0.07], "O52": [6.78, 8.56, 8.34], "O53": [3.13, 1.77, 7.86], "O54": [9.65, 8.81, 4.06], "O55": [5.58, 0.54, 4.77], "O56": [8.51, 3.34, 10.25], "O57": [6.19, 5.92, 7.02], "O58": [2.16, 9.14, 2.52], "O59": [5.65, 2.38, 6.96], "O60": [4.06, 10.01, 10.06], "O61": [4.07, 7.58, 6.56], "O62": [4.29, 9.35, 4.07], "O63": [10.51, 2.56, 4.36], "O64": [3.48, 7.29, 1.2], "O65": [7.12, 10.67, 10.28], "O66": [7.86, 2.65, 5.19], "O67": [10.95, 5.73, 5.14], "O68": [5.98, 4.92, 0.96], "O69": [9.68, 0.44, 2.34], "O70": [9.35, 9.18, 1.2], "O71": [4.34, 11.2, 1.99], "O72": [1.4, 8.38, 5.66], "O73": [4.21, 7.08, 9.25], "O74": [0.95, 6.62, 7.83], "O75": [9.0, 7.33, 6.73], "O76": [7.11, 1.85, 1.99], "O77": [5.32, 4.84, 4.45], "O78": [6.61, 8.07, 11.09], "O79": [1.01, 10.21, 8.31], "O80": [9.51, 10.02, 7.08], "O81": [9.87, 11.61, 9.85], "O82": [7.02, 9.69, 2.68], "O83": [9.47, 8.56, 9.65], "O84": [2.6, 5.19, 10.42], "O85": [4.55, 2.83, 2.53], "O86": [6.02, 1.85, 10.33], "O87": [9.13, 4.42, 7.02], "O88": [7.72, 5.6, 4.8], "O89": [3.25, 4.88, 7.04], "Zn90": [2.38, 8.95, 0.52], "Zn91": [7.26, 0.97, 6.08], "Zn92": [7.14, 4.77, 10.0], "Zn93": [3.66, 4.05, 3.83], "Zn94": [3.07, 9.4, 5.75], "Zn95": [8.57, 9.28, 5.63], "Zn96": [1.99, 3.18, 6.99], "Zn97": [5.28, 6.62, 10.97], "Zn98": [5.12, -0.26, 0.12], "Zn99": [5.55, 1.21, 2.92], "Zn100": [2.28, 5.76, 1.36], "Zn101": [5.82, 2.95, 1.01], "Zn102": [2.97, 2.49, 1.53], "Zn103": [9.54, 2.65, 6.36], "Zn104": [2.14, 6.77, 9.43], "Pd105": [6.56, 4.03, 5.97]}}, "gap_in_hse06_ev": 2.5, "gap_in_r2scan_ev": 1.34, "levels": [{"charges": "+1/0", "above_valence_edge_in_hse06_ev": 0.93, "below_conduction_edge_in_hse06_ev": 1.57, "above_valence_edge_in_r2scan_ev": 0.37}, {"charges": "0/−1", "above_valence_edge_in_hse06_ev": 1.72, "below_conduction_edge_in_hse06_ev": 0.78, "above_valence_edge_in_r2scan_ev": 1.14}, {"charges": "−1/−2", "above_valence_edge_in_hse06_ev": 2.9, "below_conduction_edge_in_hse06_ev": -0.4, "above_valence_edge_in_r2scan_ev": 2.0, "notes_on_hse06": ["Here it lies above the conduction edge, so charge −2 is at best metastable."]}, {"charges": "−2/−3", "above_valence_edge_in_hse06_ev": 3.28, "below_conduction_edge_in_hse06_ev": -0.78, "above_valence_edge_in_r2scan_ev": 2.34, "notes_on_hse06": ["Here it lies above the conduction edge, so charge −3 is at best metastable."]}], "vertical_levels": [{"from_charge": "+1", "to_charge": "0", "above_valence_edge_in_hse06_ev": 2.24, "below_conduction_edge_in_hse06_ev": 0.26}, {"from_charge": "0", "to_charge": "+1", "above_valence_edge_in_hse06_ev": -0.18, "below_conduction_edge_in_hse06_ev": 2.68, "notes_on_hse06": ["Here it lies within the valence band."]}, {"from_charge": "0", "to_charge": "−1", "above_valence_edge_in_hse06_ev": 3.14, "below_conduction_edge_in_hse06_ev": -0.64, "notes_on_hse06": ["Here it lies within the conduction band."]}, {"from_charge": "−1", "to_charge": "0", "above_valence_edge_in_hse06_ev": 0.57, "below_conduction_edge_in_hse06_ev": 1.94}, {"from_charge": "−2", "to_charge": "−1", "above_valence_edge_in_hse06_ev": 1.56, "below_conduction_edge_in_hse06_ev": 0.94}, {"from_charge": "−3", "to_charge": "−2", "above_valence_edge_in_hse06_ev": 2.2, "below_conduction_edge_in_hse06_ev": 0.31}], "u_by_charge_in_hse06_ev": {"0": 0.79, "−1": 1.18, "−2": 0.38}, "states_in_hse06": [{"charge": "+1", "unpaired_electrons": 0, "carriers": "on or beside the defect", "lowest_of_the_charges_tried_at_fermi_levels": "below 0.93 eV", "formation_energy_in_r2scan_ev": 3.4, "correction_included_in_hse06_ev": 0.11, "bonds_of_the_added_Pd": "O at 1.90, O at 1.92, O at 1.98, O at 2.10, O at 2.10 Å", "other_minima": [{"uncorrected_energy_over_this_in_hse06_ev": 0.09, "unpaired_electrons": 2, "carriers": "some trapped elsewhere in the film"}], "unpaired_electrons_tried_in_either_method": [0, 2, 4], "starts": {"HSE06": 3, "r²SCAN": 20}, "largest_force_ev_per_angstrom": 0.034, "relaxed_positions_of_atoms_that_moved_over_0.15_angstrom": {"In18": [5.41, 7.01, 5.17], "In27": [0.67, 7.93, 3.62], "O42": [3.36, 6.36, 4.21], "O59": [5.72, 2.62, 6.87], "O77": [5.6, 4.63, 4.53], "O88": [7.86, 5.43, 4.85], "Pd105": [6.81, 4.16, 5.94]}}, {"charge": "0", "unpaired_electrons": 1, "carriers": "on or beside the defect", "lowest_of_the_charges_tried_at_fermi_levels": "above 0.93 eV and below 1.72 eV", "formation_energy_in_r2scan_ev": 3.77, "bonds_of_the_added_Pd": "O at 1.93, O at 2.00, O at 2.10, O at 2.15, O at 2.15 Å", "atoms_with_most_spin": [{"atom": "Pd105", "spin": 0.59}, {"atom": "O77", "spin": 0.29, "from_the_added_atom_angstrom": 2.2, "bonds": "Zn at 1.97, Pd at 2.15, In at 2.20, In at 2.24 Å"}], "other_minima": [{"uncorrected_energy_over_this_in_hse06_ev": 0.14, "unpaired_electrons": 1}], "unpaired_electrons_tried_in_either_method": [1, 3], "starts": {"HSE06": 2, "r²SCAN": 16}, "largest_force_ev_per_angstrom": 0.019, "relaxed_positions_of_atoms_that_moved_over_0.15_angstrom": {"In18": [5.36, 6.94, 5.13], "O31": [8.2, 5.99, 9.0], "O42": [3.22, 6.55, 4.16], "O57": [6.1, 5.9, 6.89], "O59": [5.67, 2.52, 6.89], "O61": [3.98, 7.71, 6.62], "O77": [5.46, 4.84, 4.38], "O87": [9.54, 4.39, 7.02], "O88": [7.85, 5.35, 4.88], "Pd105": [6.73, 4.08, 5.94]}}, {"charge": "−1", "unpaired_electrons": 0, "carriers": "on or beside the defect", "lowest_of_the_charges_tried_at_fermi_levels": "above 1.72 eV", "formation_energy_in_r2scan_ev": 4.91, "correction_included_in_hse06_ev": 0.13, "bonds_of_the_added_Pd": "O at 1.97, O at 2.02, O at 2.07, O at 2.14 Å", "other_minima": [{"uncorrected_energy_over_this_in_hse06_ev": 0.36, "unpaired_electrons": 2}], "unpaired_electrons_tried_in_either_method": [0, 2], "starts": {"HSE06": 2, "r²SCAN": 16}, "largest_force_ev_per_angstrom": 0.017, "relaxed_positions_of_atoms_that_moved_over_0.15_angstrom": {"Ga2": [7.57, 7.16, 7.89], "Ga5": [9.01, 5.7, 5.78], "In19": [7.15, 5.16, 2.67], "In23": [10.15, 5.18, 8.82], "O50": [7.86, 11.14, 4.77], "O52": [6.83, 8.75, 8.43], "O55": [5.43, 0.52, 4.69], "O57": [6.21, 6.22, 7.15], "O59": [5.59, 2.32, 6.78], "O61": [4.02, 7.74, 6.52], "O65": [7.21, 10.7, 10.57], "O66": [7.95, 2.69, 5.32], "O67": [10.68, 5.79, 5.02], "O76": [7.09, 1.99, 2.12], "O77": [4.78, 5.02, 5.1], "O85": [4.55, 3.0, 2.53], "O87": [9.31, 4.47, 7.09], "O88": [7.46, 5.42, 4.73], "O89": [3.12, 4.98, 7.31], "Zn91": [7.16, 1.07, 6.16], "Zn99": [5.49, 1.34, 2.95], "Zn103": [9.48, 2.66, 6.55], "Pd105": [6.36, 3.84, 5.49]}}, {"charge": "−2", "unpaired_electrons": 1, "carriers": "on or beside the defect", "formation_energy_in_r2scan_ev": 6.91, "correction_included_in_hse06_ev": 0.58, "bonds_of_the_added_Pd": "O at 2.10, O at 2.16, O at 2.23 Å", "atoms_with_most_spin": [{"atom": "Pd105", "spin": 0.75}], "other_minima": [{"uncorrected_energy_over_this_in_hse06_ev": 0.09, "unpaired_electrons": 1}, {"uncorrected_energy_over_this_in_hse06_ev": 1.11, "unpaired_electrons": 3, "carriers": "some away from the defect"}], "unpaired_electrons_tried_in_either_method": [1, 3], "starts": {"HSE06": 3, "r²SCAN": 24}, "largest_force_ev_per_angstrom": 0.018, "relaxed_positions_of_atoms_that_moved_over_0.15_angstrom": {"Ga12": [4.66, 5.62, 7.94], "In18": [5.83, 6.85, 5.18], "O43": [5.41, 4.41, 9.11], "O50": [7.85, 11.12, 4.8], "O55": [5.39, 0.5, 4.6], "O57": [6.24, 6.08, 7.08], "O59": [5.68, 1.79, 7.14], "O65": [7.2, 10.7, 10.43], "O77": [5.36, 4.9, 4.29], "O87": [9.35, 4.5, 7.03], "O88": [7.79, 5.97, 4.63], "Pd105": [5.73, 3.46, 5.76]}}, {"charge": "−3", "unpaired_electrons": 0, "carriers": "on or beside the defect", "formation_energy_in_r2scan_ev": 9.26, "correction_included_in_hse06_ev": 1.21, "bonds_of_the_added_Pd": "O at 2.01, O at 2.02, In at 2.60 Å", "other_minima": [{"uncorrected_energy_over_this_in_hse06_ev": 0.53, "unpaired_electrons": 2, "carriers": "some away from the defect"}], "unpaired_electrons_tried_in_either_method": [0, 2], "starts": {"HSE06": 2, "r²SCAN": 17}, "largest_force_ev_per_angstrom": 0.021, "relaxed_positions_of_atoms_that_moved_over_0.15_angstrom": {"Ga2": [7.57, 7.1, 7.9], "Ga12": [4.67, 5.62, 7.92], "In18": [5.82, 6.91, 5.2], "In19": [7.11, 5.1, 2.85], "In22": [4.78, 2.48, 8.88], "O38": [8.1, 6.71, 1.89], "O42": [2.65, 6.75, 3.91], "O43": [5.45, 4.39, 9.03], "O47": [6.6, 8.82, 5.57], "O50": [7.84, 11.13, 4.77], "O52": [6.81, 8.69, 8.41], "O55": [5.36, 0.52, 4.59], "O57": [6.25, 6.14, 7.12], "O59": [5.64, 1.71, 7.15], "O65": [7.22, 10.71, 10.48], "O77": [4.71, 5.14, 4.88], "O85": [4.5, 2.94, 2.4], "O87": [9.31, 4.52, 7.01], "O88": [7.81, 6.17, 4.6], "O89": [3.12, 4.94, 7.21], "Zn91": [7.2, 1.1, 6.19], "Zn99": [5.49, 1.34, 2.88], "Pd105": [6.23, 3.83, 4.94]}}]}